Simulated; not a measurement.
{"formula": "K4AuO4", "space_group": "I4/m", "property": "effective masses", "method": {"name": "r²SCAN without spin–orbit coupling or phonons, as the bare bands' conductivity masses, averaged over each edge's carriers at 300 K", "program": "The DFT code and BoltzTraP2 26.3.1"}, "notes": ["A carrier's mass is the harmonic mean over directions.", "The distance to the next band is the least at one k-point, among the states within 0.1 eV of the edge.", "A density-of-states mass is that of one band with both spins which would hold as many carriers.", "The moments are held in their order, which a real crystal may have lost at 300 K. Another order, even of nearly the same energy, can halve or double a heavy mass.", "Values are capped at 50 mₑ. A heavier mass is only rough, and the interpolation's noise can make it far too light.", "Coordinates of k are in the reciprocal axes of the conventional cell.", "The remaining notes are on the crystal's structure and ground state.", "The ground state's two gaps alone don't show whether spin–orbit coupling has inverted the bands.", "r²SCAN can choose the wrong magnetic order, or give one to a crystal that really has none."], "caution": "Some of these results are doubtful; see the notes after them.", "structure": {"cell": {"a": 7.816, "c": 5.411}, "sites": [["K", "8h", 0.2022, 0.4083, 0], ["Au", "2a", 0, 0, 0], ["O", "8h", 0.0784, 0.7588, 0]], "relaxed_in": "r²SCAN", "starting_structure": "a calculated one from the Alexandria database"}, "values": {"electron_mass_mₑ": 18, "electron_masses_by_direction_mₑ": {"in the ab plane": 12, "along c": "over 50"}, "electron_density_of_states_mass_mₑ": 12, "effective_density_of_conduction_states_at_300_K_per_cm3": 1.1e+21, "conduction_bottom_at": "zone-boundary point k = (0.5, 0.5, 0.5)", "distance_to_the_next_conduction_band_of_its_spin_eV": 2.75, "distance_to_the_conduction_bottom_of_the_other_spin_eV": 2.74, "hole_mass_mₑ": 4.0, "hole_masses_by_direction_mₑ": {"in the ab plane": 14, "along c": 1.7}, "hole_density_of_states_mass_mₑ": 7.8, "effective_density_of_valence_states_at_300_K_per_cm3": 5.5e+20, "valence_top_at": "zone-boundary point k = (0.5, 0.5, 0)", "distance_to_the_next_valence_band_of_its_spin_eV": 0.0, "distance_to_the_valence_top_of_the_other_spin_eV": 0.18}, "ground_state": {"method": "r²SCAN", "program": "dft", "energy_above_hull_meV_per_atom": 57, "magnetic_order": "ferromagnetic"}, "notes_on_the_results": {"notes": ["Spin–orbit coupling, which is left out, takes much of r²SCAN's gap, so the real masses may be far from these, and even several times lighter.", "The conduction band comes within 0.02 eV of its bottom at the zone-boundary point k = (0.5, 0.5, 0) too.", "Electrons, whose edge lies at the zone-boundary point k = (0.5, 0.5, 0.5): 12.1 mₑ in the ab plane and 190 along c, with a harmonic mean of 17.5. Their band comes within 0.02 eV of that edge at the zone-boundary point k = (0.5, 0.5, 0), where the gap counts as direct. Their density-of-states mass, that of one band with both spins which would hold as many carriers as all their valleys do, is 12.2 mₑ. At the edge's own wavevector, the next band of its spin lies 2.93 eV higher. Among the states within 0.1 eV of the edge, that vertical distance falls to about 2.75 eV. The other spin's edge lies about 2.74 eV higher.", "The gap of these bands, 0.12 eV, is well under HSE06's, 1.00, so their edges may be other states than the real ones, or have other shapes.", "The remaining notes are on the crystal's structure and ground state.", "In r²SCAN, a gap as narrow as this crystal's is often half the real one, or less."], "on_the_method": {"known_error": "We have no test on magnets or on bands as narrow as its electrons' and holes', whose masses depend strongly on the functional, and whose real carriers often hop as small polarons."}}, "run_times": {"this_property": ["r²SCAN single point with band energies, 5 runs (9 atoms, 256 k-points, spin-polarised): from 11 s (bands at 50 k-points) to 31 s (bands at 320 k-points) on 16 vCPUs (Intel Xeon), summing to 1.7 min.", "r²SCAN single point with band energies (9 atoms, 256 k-points, bands at 1 k-point, spin-polarised): 12 s on 4 vCPUs (AMD EPYC).", "BoltzTraP2, band interpolation and Boltzmann transport (9 atoms, 6 bands, 490 irreducible k-points): 6 s on 4 vCPUs (AMD EPYC).", "Together these used 28 vCPU-minutes."]}}